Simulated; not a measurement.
{"formula": "ZnBeTe2", "space_group": "Cm", "property": "refractive index and optical absorption", "method": {"name": "r²SCAN+rVV10 by independent particles, moved to HSE06's gap, without excitons, local fields, phonons or spin–orbit coupling", "program": "dft", "known_error": "In our tests on 54 crystals with direct gaps over 1.2 eV, it missed the refractive index measured below the gap by 3% on average, while Abbe numbers were about a quarter too high, and absorption near the edge was often only half the measured."}, "notes": ["If p, d or f levels of Te form a band edge, spin–orbit coupling mixes them, which can brighten a weak or forbidden transition, though not one that parity forbids, and can shrink the spread between polarisations.", "The onsets share the error of HSE06's gap. In our tests on 150 semiconductors to which it gave 1 to 4 eV, HSE06 missed the measured gap by 0.3 eV on average, and was up to about 1 eV too narrow in ionic ones.", "Coordinates of k are in the reciprocal axes of the conventional cell.", "The remaining notes are on the crystal's structure and ground state.", "The gap in r²SCAN+rVV10 is typically 20 to 30% too narrow, by our tests.", "With spin–orbit coupling a gap in r²SCAN+rVV10 is usually too narrow, so it needn't be nearer the real one than the gap without."], "caution": "Some of these results are doubtful; see the notes after them.", "values": {"refractive_index_at_long_wavelengths": 2.66, "electronic_permittivity": 7.06, "refractive_index_at_589_nm": 2.84, "refractive_index_at_589_nm_by_polarisation": {"along b": 2.82, "at 20° from c": 2.84, "at 48° from a": 2.87}, "birefringence_at_long_wavelengths": 0.038, "birefringence_at_589_nm": 0.047, "abbe_number": null, "onset_of_direct_absorption_at_1_per_μm_eV": 3.12, "onset_above_band_gap_eV": 0.53, "onset_of_direct_absorption_at_10_per_μm_eV": 3.86, "direct_absorption_at_589_nm_per_μm": 0, "efficiency_of_an_ideal_solar_cell_0.5_μm_thick_by_direct_absorption_percent": 3.4}, "structure": {"cell": {"a": 15.374, "b": 4.125, "c": 7.168, "beta": 117.48}, "sites": [["Zn", "2a", 0, 0, 0], ["Zn", "2a", 0.2434, 0, 0.9112], ["Be", "2a", 0.4943, 0, 0.4907], ["Be", "2a", 0.7498, 0, 0.418], ["Te", "2a", 0.0524, 0, 0.7021], ["Te", "2a", 0.3114, 0, 0.3216], ["Te", "2a", 0.568, 0, 0.2485], ["Te", "2a", 0.8093, 0, 0.7967]], "relaxed_in": "r²SCAN+rVV10", "starting_structure": "a calculated one from the Alexandria database"}, "ground_state": {"method": "r²SCAN+rVV10", "program": "dft", "energy_above_hull_meV_per_atom": 27, "magnetic_order": "none"}, "notes_on_the_results": {"notes": ["Every transition is moved up by 0.46 eV, which makes the least direct gap 2.68 eV, as in HSE06. The band gap in HSE06 is 2.59 eV, and without phonons nothing is absorbed between the two.", "The transition across r²SCAN+rVV10's least direct gap, at a point near k = (0.15, 0, −0.02), is weak: its Kane energy 2|p|²/m is 0.07 eV, as a mean over polarisations. The first transition at that point whose mean Kane energy is 1 eV or more lies 0.88 eV higher.", "Direct absorption that is under 1 per μm, but can still matter in a thick piece, begins at the least direct gap of 2.68 eV.", "Some polarisation reaches 1 per μm at 3.03 eV, and at 3.26 eV all of them do, a spread of 0.22 eV. The first polarisation lies along b and the last nearly perpendicular to the ab plane, 90° apart.", "Up to 10 eV, the mean ε₂, smoothed by 0.1 eV, has a peak of 18 at 5.2 eV.", "The mean index rises by 0.1531 from 656 to 486 nm, for an Abbe number of 12.0, which doesn't count, since the crystal absorbs at or near those wavelengths.", "Sunlight (AM1.5G) offers 5.1 mA/cm² above the band gap of 2.59 eV, of which a film 500 nm thick on a mirror, with no reflection at its front, absorbs 1.7 by direct transitions. With only the radiative loss of a perfect absorber with that gap, a film's efficiency would be 3.4%.", "Spin–orbit coupling, which is left out, narrows the least direct gap by 0.27 eV, and may move the onsets by as much."]}, "run_times": {"this_property": ["HSE06 single point with band energies (8 atoms, 48 k-points, bands at 5 k-points): 19 s on 16 vCPUs (AMD EPYC).", "r²SCAN+rVV10 single point with independent-particle optics (8 atoms, 80 k-points, 84 bands, k·p interpolation between the k-points): 40 s on 4 vCPUs (AMD EPYC).", "r²SCAN+rVV10 single point with independent-particle optics (8 atoms, 80 k-points, 1 k-point for the optics, 15 empty bands): 38 s on 4 vCPUs (AMD EPYC).", "Together these used 10 vCPU-minutes."]}}